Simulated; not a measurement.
{"formula": "CaAu2Zn3", "space_group": "C2/m", "property": "Mössbauer parameters", "of": {"nucleus": "197Au"}, "method": {"name": "r²SCAN", "program": "dft", "known_error": "Those of linear gold(I) were 11 to 38% too small, and those of square-planar gold(III) up to 1.9 mm/s off, most of all where the measured one is near zero."}, "notes": ["Spin–orbit coupling is left out, which can move the gradients at and beside Au. In our tests it moved some heavy elements' by next to nothing, and Bi's in Bi₂Se₃ by over half.", "The line was fitted to shifts from −1.47 to +2.45 mm/s, so one outside that range may be further off."], "caution": "The crystal's structure or ground state is in some doubt; see the notes after the results.", "structure": {"cell": {"a": 15.201, "b": 4.297, "c": 8.083, "beta": 117.54}, "sites": [["Ca", "4i", 0.147, 0, 0.0744], ["Au", "4i", 0.1911, 0, 0.6774], ["Au", "4i", 0.4807, 0, 0.8211], ["Zn", "4i", 0.0192, 0, 0.3589], ["Zn", "4i", 0.3106, 0, 0.5306], ["Zn", "4i", 0.3978, 0, 0.3131]], "relaxed_in": "r²SCAN", "starting_structure": "a calculated one from the Alexandria database"}, "values": {"sites": {"Au1": {"isomer_shift_mm_per_s": null, "quadrupole_splitting_mm_per_s": 1.96, "Vzz_1e21_V_per_m2": 18.0, "asymmetry": 0.41, "Vzz_axis": "at 86° to its shortest bond (to Zn)"}, "Au2": {"isomer_shift_mm_per_s": null, "quadrupole_splitting_mm_per_s": -2.25, "Vzz_1e21_V_per_m2": -19.8, "asymmetry": 0.66, "Vzz_axis": "along c (towards a neighbouring Au)"}}}, "ground_state": {"method": "r²SCAN", "program": "dft", "energy_above_hull_meV_per_atom": 61, "magnetic_order": "none"}, "notes_on_the_results": {"notes": ["The parameters are for atoms at rest. Velocities are for the γ ray of 77.3 keV. The splitting has the sign of eQVzz, for the ground level's tabulated quadrupole moment Q of +547 mb (Stone, IAEA, INDC(NDS)-0833, 2021). A site's number counts its element's sites in the structure's order.", "At Au1 the isomer shift comes out as +4.76 mm/s.", "At Au2 the isomer shift comes out as +4.97 mm/s.", "By Löwdin's projections in the DFT code, Au1's d orbitals hold 9.75 electrons, and dxy + dx²−y² − (dxz + dyz)/2 − dz² is −0.03, with z along the axis of Vzz; Au2's d orbitals hold 9.75 electrons, and dxy + dx²−y² − (dxz + dyz)/2 − dz² is +0.01, with z along the axis of Vzz. These counts move charge from anions to cations, so they compare only between sites with like neighbours, and to about 0.03 electron. A positive imbalance makes Vzz more positive, but uneven p orbitals, which aren't counted, often outweigh it.", "The isomer shift is against a source in Pt, from the density at the nucleus by a straight line that is fitted to the measured shifts of 12 sites. It misses those by nearly a fifth of their range, so the shift isn't given as a value.", "The remaining notes are on the crystal's structure and ground state.", "Another structure of this formula, one from Alexandria in space group P6/mmm, lies 56 meV per atom below the crystal."]}, "run_times": {"this_property": ["r²SCAN single point with electric field gradients (12 atoms, 864 k-points): 20 s on 16 vCPUs (Intel Xeon).", "r²SCAN single point with electric field gradients on a coarser k-mesh as a check (12 atoms, 384 k-points): 29 s on 4 vCPUs (Intel Xeon).", "r²SCAN single point (12 atoms, 384 k-points): 28 s on 16 vCPUs (Intel Xeon).", "Together these used 15 vCPU-minutes."]}}